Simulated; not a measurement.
{"formula": "RbCaZnF6", "space_group": "Imma", "property": "electric field gradients and quadrupole couplings", "method": {"name": "r²SCAN", "program": "dft", "known_error": "In our tests on 74 crystals, none a known magnet or with a U, 83 quadrupole couplings lay typically 10% from the measured ones, but small ones can be far off, and in four salts with nearly degenerate d orbitals Fe's Mössbauer splittings were mostly 1.6 to 3 times too large."}, "notes": ["The gradients are for atoms at rest. Vzz is the tensor's principal value of largest size. A coupling is the size of eQVzz/h, for the isotope's tabulated quadrupole moment Q (Stone, IAEA, INDC(NDS)-0833, 2021). A site's number counts its element's sites in the structure's order.", "The gradients are those of the magnetic state, whose order, uneven filling of the orbitals or slight distortion can give a site a gradient or an asymmetry that the structure's symmetry forbids. Where it makes a site's atoms differ, the largest is given. An NQR line leaves out the hyperfine field of that order, which would split it.", "The remaining notes are on the crystal's structure and ground state.", "By the formula's charges, its anions' p bands have holes, which r²SCAN tends to spread too far. A real crystal would probably trap those, on single anions or between two, and so have a wider gap.", "r²SCAN can choose the wrong magnetic order, or give one to a crystal that really has none."], "structure": {"cell": {"a": 7.405, "b": 7.571, "c": 9.774}, "sites": [["Rb", "4e", 0, 0.25, 0.6529], ["Ca", "4c", 0.25, 0.25, 0.25], ["Zn", "4a", 0, 0, 0], ["F", "4e", 0, 0.25, 0.079], ["F", "4e", 0, 0.25, 0.3712], ["F", "16j", 0.1792, 0.0323, 0.8669]], "relaxed_in": "r²SCAN", "starting_structure": "a calculated one from the Alexandria database"}, "values": {"sites": {"Rb": {"Vzz_1e21_V_per_m2": 2.65, "asymmetry": 0.28, "isotope": "87Rb", "quadrupole_coupling_size_MHz": 8.55, "highest_NQR_line_MHz": 4.33}, "Ca": {"Vzz_1e21_V_per_m2": -5.04, "asymmetry": 0.15, "isotope": "43Ca", "quadrupole_coupling_size_MHz": 4.98, "highest_NQR_line_MHz": 1.06}, "Zn": {"Vzz_1e21_V_per_m2": -8.58, "asymmetry": 0.03, "Vzz_axis": "towards a neighbouring F", "isotope": "67Zn", "quadrupole_coupling_size_MHz": 25.3, "highest_NQR_line_MHz": 7.59}, "F1": {"Vzz_1e21_V_per_m2": 3.34, "asymmetry": 0.7}, "F2": {"Vzz_1e21_V_per_m2": 0.83, "asymmetry": 0.32}, "F3": {"Vzz_1e21_V_per_m2": 15.5, "asymmetry": 0.16}}}, "ground_state": {"method": "r²SCAN", "program": "dft", "energy_above_hull_meV_per_atom": 31, "magnetic_order": "antiferromagnetic"}, "notes_on_the_results": {"notes": ["Among the atoms of Zn, Vzz lies along 2 different directions."]}, "run_times": {"this_property": ["r²SCAN single point with electric field gradients (18 atoms, 5×5×5 k-mesh, spin-polarised): 21 s on 16 vCPUs (Intel Xeon)."]}}